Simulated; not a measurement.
{"property": "XPS core-level shifts at a defect", "host": "monoclinic ZrO₂", "formula": "ZrO2", "space_group": "P2_1/c", "defect": "Cl on a site of O next to an interstitial F", "symbol": "Cl_O–F_i(0)", "charge": 0, "series": ["Core-level shifts of F in monoclinic ZrO₂", "Core-level shifts of Cl in monoclinic ZrO₂", "Core-level shifts of the host's atoms around a guest on a site of O next to an interstitial F in monoclinic ZrO₂"], "method": "Every value is calculated by DFT, and not measured, in the plane-wave PAW program VASP 6.6.1. The cell has 144 sites, on a lattice from r²SCAN in our DFT code, with one mean-value k-point, a cutoff of 410 eV and the PAW files Cl_GW, F, O and Zr_sv. The start is the lowest state of this charge in an earlier search of many sites, shapes and spins, in r²SCAN and HSE06. Its relaxation is in the meta-GGA r²SCAN, as a closed shell. That state's bonds, charges and core levels are used to choose at most three atoms, within 5.5 Å of the defect. On that structure, r²SCAN, the screened hybrid HSE06 and the GGA PBEsol give each one's binding energy as the difference of two total energies (ΔSCF), without and with a whole core hole. Its electron leaves the cell, the valence electrons relax, and the atoms and the other core electrons are held. The hole has no spin, and there is no spin–orbit coupling. Such an energy holds a constant of the PAW file, so only its shift is given, from a reference in the same supercell. Our own code aligns each cell with the perfect one by its far atoms' core levels, and takes out the potential of a charged defect's images, as Kumagai and Oba's point charges (Phys. Rev. B 89, 195205) in the crystal's calculated static permittivity. Bader charges are from critic2, with the smooth valence density summed in the whole density's basins, so they can differ from all-electron ones. The warm-ups start from neutral atoms' density, which in a charged cell draws a harmless warning from VASP's mixer (BRMIX).", "definitions": "A positive shift is to a higher binding energy. It's that between two peaks of one sample, with one Fermi level, in the limit of few defects. A defect that moves the Fermi level also moves all the peaks together, which isn't counted. A charged defect's own potential is counted, with no screening by free carriers or by a nearby defect of the other sign. The initial-state part is from the Kohn–Sham core level in the ground state, and the screening part is the rest, which is negative where the electrons screen the hole better than at the reference. The final state is the one that an SCF with a closed shell reached, and there are no satellites, widths or intensities. Few atoms lie beside a dilute defect, so a shift doesn't show that its peak could be seen. A small v is a vacancy.", "lab_check": "This method missed its lab check, whose mark was a mean miss of 25%. On 36 shifts of a host's atom with one or two known bonds changed, r²SCAN's mean miss was 0.63 eV, or 56% of the measured shifts' mean size (59% in HSE06 and 52% in PBEsol). Of the 34 that were measured at 0.3 eV or more, it gave 33 the right sign and 1 almost no shift, but it gave the smaller shift of Si–H in silicon the wrong sign. All are lines of O, C, Si, Ge or As, so no metal's line was checked, and none was measured at a lone defect in a bulk crystal. They are of the same bond at a surface, at an interface or in a film, where its strain, screening and charge differ. Our shift was too large in 13 of the 14 where our defect was charged (mostly O–H), and too small in 15 of the 22 where it was neutral. On 6 shifts between two forms of a guest, mostly in heavily doped or implanted samples, r²SCAN's mean miss was 2.55 eV (89%), with every sign right. Most of that miss is from two shifts in SiO₂ between forms of opposite charge, which it made about 2.5 times too large.", "known_error": "In our tests in r²SCAN, a cell about twice as large moved 35 shifts at 16 charged defects by a mean 0.02 eV (1.5% of their mean size) and at most 0.08, and 12 shifts at 6 neutral ones by a mean 0.04 eV (6%) and at most 0.15, at a deep defect in silicon. A cutoff of 600 eV with harder PAW files for the light elements moved 20 shifts by a mean 0.01 eV (0.7%). Like atoms' core levels in the perfect cells differ by up to 0.04 eV, and mostly by under 0.01, so a shift of under 0.1 eV means little. Searching 61 defects again, with three times the random moves, found a lower state at 7 of their 183 stable charges (4%).", "notes": ["A list of an atom's neighbours stops at twelve or fourteen, and may skip mere contacts, so more atoms can lie within its range of lengths."], "lines": [{"line": "F 1s", "atom": "F1", "which": "the defect's own F", "neighbours_in_r²SCAN": "3 Zr at 2.19 to 2.51 Å, 6 O at 2.30 to 2.80 Å and 1 Cl at 2.54 Å", "Bader_charge_in_r²SCAN_e": -0.81, "against": "the line of F_O(+1) in the same crystal", "shift_eV": {"r²SCAN": -1.8, "HSE06": -1.85, "PBEsol": -1.72}, "agreement_between_methods": "The three methods agree on the sign. They span 0.13 eV, or 7% of their mean size.", "parts_in_r²SCAN_eV": {"initial_state": -1.59, "screening": -0.21}, "alignment_and_images_included_in_r²SCAN_eV": -0.04, "reference_sites_in_r²SCAN": [{"neighbours": "3 Zr at 2.17 to 2.30 Å and 6 O at 2.50 to 2.80 Å", "Bader_charge_e": -0.8}]}, {"line": "Cl 2p", "atom": "Cl2", "which": "the defect's own Cl", "neighbours_in_r²SCAN": "4 Zr at 2.48 to 2.90 Å, 1 F at 2.54 Å and 9 O at 2.55 to 3.02 Å", "Bader_charge_in_r²SCAN_e": -0.68, "against": "the line of Cl_O(+1) in the same crystal", "shift_eV": {"r²SCAN": -0.52, "HSE06": -0.52, "PBEsol": -0.48}, "agreement_between_methods": "The three methods agree on the sign. They span 0.04 eV, or 8% of their mean size.", "parts_in_r²SCAN_eV": {"initial_state": -0.45, "screening": -0.07}, "alignment_and_images_included_in_r²SCAN_eV": -0.1, "reference_sites_in_r²SCAN": [{"neighbours": "5 Zr at 2.43 to 3.29 Å and 9 O at 2.64 to 3.04 Å", "Bader_charge_e": -0.68}]}, {"line": "Zr 3d", "atom": "Zr4", "which": "the Zr whose bonds the defect changes most, or one of several such, which is on or near a site of its own, 2.2 Å from the nearest part of the defect", "neighbours_in_r²SCAN": "6 O at 2.05 to 2.34 Å, 1 F at 2.35 Å and 1 Cl at 2.90 Å", "Bader_charge_in_r²SCAN_e": 2.66, "against": "the line of Zr in the perfect crystal", "shift_eV": {"r²SCAN": 0.34, "HSE06": 0.38, "PBEsol": 0.3}, "agreement_between_methods": "The three methods agree on the sign. They span 0.08 eV, or 24% of their mean size.", "parts_in_r²SCAN_eV": {"initial_state": 0.41, "screening": -0.07}, "alignment_and_images_included_in_r²SCAN_eV": 0.12, "reference_sites_in_r²SCAN": [{"neighbours": "7 O at 2.05 to 2.27 Å", "Bader_charge_e": 2.66}]}], "structure_in_r²SCAN": {"shape": "One F lies between the sites, with 3 Zr at 2.19 to 2.51 Å, 6 O at 2.30 to 2.80 Å and 1 Cl at 2.54 Å. One Cl lies between the sites, with 4 Zr at 2.48 to 2.90 Å, 1 F at 2.54 Å and 7 O at 2.55 to 2.95 Å. A 3-fold site of O is empty, 1.45 Å from the F and 1.14 Å from the Cl. Those two atoms are 2.54 Å apart. The empty site of O is of kind 2 of 2, which has 3 Zr at 2.05 to 2.16 Å in the perfect crystal.", "largest_force_eV_per_Å": 0.02, "triplet_above_the_closed_shell_at_this_structure_and_k_point_eV": 4.18, "nearest_and_most_shifted_atoms": {"columns": "atom, x, y and z (Å from the defect's middle), Bader charge (e), and initial-state shift (eV; Cl 2p, F 1s, O 1s and Zr 3d) from its own site in the perfect crystal, or for one of the defect's own atoms from its reference", "rows": ["F1 -0.240 0.997 0.842 -0.81 -1.59", "Cl2 0.297 -0.803 -0.871 -0.68 -0.45", "Zr3 1.179 1.512 -0.742 +2.64 +0.18", "Zr4 0.683 -0.830 2.005 +2.66 +0.41", "O5 -0.655 0.349 3.010 -1.26 -0.15", "Zr6 -2.039 -1.395 -0.278 +2.60 +0.20", "O7 -0.556 2.524 -1.090 -1.28 +0.06", "O8 -1.040 -1.903 1.540 -1.30 +0.16", "O9 2.223 0.266 0.960 -1.35 +0.00", "Zr10 -2.111 1.694 2.366 +2.68 +0.29", "O11 -0.846 -3.083 -0.878 -1.29 -0.15", "O12 -1.058 3.314 1.675 -1.29 -0.04", "O13 0.527 0.937 -2.848 -1.30 -0.21", "O14 2.268 -2.359 -1.912 -1.35 -0.14", "Zr15 1.544 -0.819 -3.305 +2.65 +0.11", "O16 1.805 -2.458 0.757 -1.35 -0.09", "Zr17 1.077 -3.920 -0.664 +2.66 +0.18", "O18 -3.022 -2.357 -1.901 -1.35 +0.22", "O19 -3.457 -2.474 0.759 -1.34 +0.26", "Zr20 -2.210 -3.457 2.365 +2.67 +0.19"]}, "references": {"Cl_O(+1)": "One Cl lies 0.68 Å from a 3-fold site of O, with 3 Zr at 2.43 to 2.63 Å and 9 O at 2.64 to 3.04 Å. The site of O that holds Cl is of kind 2 of 2, which has 3 Zr at 2.05 to 2.16 Å in the perfect crystal.", "F_O(+1)": "One F lies on a 3-fold site of O, with 3 Zr at 2.17 to 2.30 Å and 6 O at 2.50 to 2.80 Å. The site of O that holds F is of kind 2 of 2, which has 3 Zr at 2.05 to 2.16 Å in the perfect crystal."}, "primitive_cell_Å": ["5.1534 0.0000 -0.0098", "0.0000 5.2249 0.0000", "-0.8617 0.0000 5.2606"], "supercell_matrix": [[-1, -2, -1], [1, -2, 1], [-2, 1, 1]], "nearest_image_Å": 12.5}, "run_times": ["r²SCAN relaxation in VASP, with core levels and a triplet's single point, 3 runs (144 to 145 atoms): 848 to 2,804 s each on 16 vCPUs (AMD EPYC).", "r²SCAN relaxation of the perfect cell in VASP, with core levels and Bader charges (144 atoms): 405 s on 16 vCPUs (AMD EPYC).", "r²SCAN single point in VASP, and its Bader charges in critic2, 4 runs (144 to 145 atoms): 243 to 341 s each on 16 vCPUs (AMD EPYC).", "r²SCAN single points without a core hole and with each, in VASP, from a semilocal warm-up, 5 runs (144 to 145 atoms): 260 to 786 s each on 16 vCPUs (AMD EPYC, Intel Xeon).", "HSE06 single point without a core hole, in VASP, from a semilocal warm-up, 4 runs (144 to 145 atoms): 642 to 1,397 s each on 16 vCPUs (AMD EPYC, Intel Xeon).", "HSE06 single point with a core hole, in VASP, from a semilocal warm-up, 8 runs (144 to 145 atoms): 846 to 1,559 s each on 16 vCPUs (AMD EPYC).", "PBEsol single points without a core hole and with each, in VASP, from a semilocal warm-up, 5 runs (144 to 145 atoms): 167 to 523 s each on 16 vCPUs (AMD EPYC, Intel Xeon).", "PBEsol single point without a core hole, in VASP, from a semilocal warm-up (144 atoms): 140 s on 16 vCPUs (AMD EPYC)."]}